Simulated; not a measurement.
{"property": "adsorption energy", "adsorbate": "iPrOH", "adsorbate_name": "isopropanol", "adsorbate_formula": "C3H8O", "surface": "amorphous SiO₂ with 4.1 OH per nm²", "series": ["Adsorption of water and the alcohols, ROH, on amorphous SiO₂ with 4.1 OH per nm², changing the group R", "Adsorption of iPrOH on hydroxylated amorphous oxides, changing the oxide", "Adsorption of iPrOH on hydroxylated SiO₂, changing its form and face", "Adsorption of iPrOH on the metals, nitrides and oxides that meet in selective deposition, changing the surface", "Adsorption of iPrOH on amorphous SiO₂, changing how the surface is ended"], "definition": "The energy of the slab with one adsorbate, less those of the relaxed clean slab and the free adsorbate, so that a negative one means binding. It has no zero-point, thermal or spin–orbit term.", "method": "Plane-wave PAW DFT, with a dipole correction and Gaussian smearing of 0.01 eV, extrapolated to none. r²SCAN+rVV10 relaxed the slabs at a cutoff of 570 eV with the Γ point. rev-vdW-DF2, RPBE-D3, HSE06-D3 and ωB97M-V are self-consistent single points on those structures, at 510 eV (570 for ωB97M-V). D3 is the dftd3 library's, with zero damping for RPBE and Becke–Johnson damping for HSE06. The free adsorbate is in a box, at Γ, relaxed from a conformer that the learned potential OrbMol chose. The DFT code's cutoffs are the middle of a smooth edge, and its single points have its search for lower electronic states. The slab's runs have no spin, and that with the adsorbate was tested for a magnetic state.", "slab": "The slab was cut from a glass that the learned potential PET-MAD-S 1.6 quenched from the melt, and that r²SCAN+rVV10 relaxed to zero stress. Its lower part is held, and the cut bonds there are capped with H or OH. That potential chose which silanols to condense, and annealed the top, and r²SCAN+rVV10 then chose among several forms. Its cell has 60 O, 29 Si and 12 H, and one adsorbate on one side, which is 0.69 per nm².", "search": "The learned potential PET-MAD with D3 and another learned potential proposed poses from 240 starts and 48 further moves. DFT took a few steps in 10 trials, and went on to relax 4. The search was for the whole molecule, and didn't look for its reactions, whose products may lie much lower. Starts were put in contact, so a barrier may lie between the gas and a structure here.", "known_errors": "Against 14 measured energies of small molecules on hydroxylated silica, r²SCAN+rVV10 failed our check. It missed them by 0.51 eV on average (95% of their mean), mostly binding too strongly, and changes between like cases by 0.30 eV (326%). The other methods' errors in the energies were 83% in rev-vdW-DF2, 78% in RPBE-D3, 101% in HSE06-D3 and 93% in ωB97M-V. All but one of those cases set a powder against the best site of a small patch of glass, which has deep hollows and strained Si. They leave out additions across a Si–O bond, by a rule made after the first results. On quartz, the one crystal, r²SCAN+rVV10's error was 5%. In 76 adsorptions of molecules on silicon and, less often, its oxide and nitride, mostly weak ones, the mean differences from our values corrected to CCSD(T) were 8% (0.05 eV) for r²SCAN+rVV10, 10% for rev-vdW-DF2, 12% for ωB97M-V, 15% for RPBE-D3 and 17% for HSE06-D3. In 70 random cases, two searches that were at least as thorough as this one differed by over 0.05 eV in five (by up to 1.2 eV, or about 50%), and in a sixth only one of them found a minimum with the molecule whole. So a lower structure is missed in a few per cent or more. In 25 cases, 1.3 to 2 times the area moved the energy by 0.02 eV on average (1%), and 0.19 at most. In 27 cases on nine crystalline faces, a slab half as thick again moved it by 0.01 eV on average (1%) and 0.08 at most, but on rutile TiO₂(110) the thickness moved it by up to 0.3 eV (12%). ", "notes": ["This is one patch of 1.5 nm² of one glass, whose sites differ from each other and from other patches'. It has strained small rings, and hollows about 5 Å deep.", "The energies here count from a higher, metastable form."], "adsorption_energy_eV": {"r²SCAN+rVV10": -1.09, "rev-vdW-DF2": -1.05, "RPBE-D3": -1.0, "HSE06-D3": -1.11, "ωB97M-V": -1.06}, "agreement": "The 5 functionals agree on the sign. They span 0.11 eV, or 10% of r²SCAN+rVV10's value.", "log10_of_the_desorption_rate_per_s": {"about": "Only an estimate, which takes the binding energy for the barrier. Its prefactor of 1e16 per second is assumed, and could be off by two or three powers of ten. Each 0.1 eV of error in the energy is about another, and r²SCAN+rVV10 mostly binds too strongly, so the true rate is probably higher, and may lie outside the range. A reaction may come first.", "150 °C": {"r²SCAN+rVV10": 3, "range_over_the_functionals": [3, 4]}, "300 °C": {"r²SCAN+rVV10": 6, "range_over_the_functionals": [6, 7]}}, "in_r²SCAN+rVV10": {"geometry": {"about": "A bond here is a distance within 0.4 Å of the sum of two covalent radii, or 0.3 Å with H.", "binding": "No atom of it is within bonding distance of the surface. It donates 1 hydrogen bond and accepts 1 hydrogen bond.", "hydrogen_bonds_ang": [{"surface O–H···O": 1.59}, {"adsorbate O–H···O": 1.9}], "height_of_its_lowest_O_over_the_outermost_O_ang": -0.69, "its_most_changed_bonds_free_and_adsorbed_ang": {"C–O": [[1.432, 1.45]], "O–H": [[0.961, 0.972]]}, "largest_move_in_the_slab_but_for_H_ang": {"O": 0.09}, "shortest_distance_to_its_periodic_images_ang": 7.84}, "parts_of_the_energy_eV": {"straining_the_slab": 0.1, "straining_the_adsorbate": 0.01, "joining_the_two_in_those_shapes": -1.2}, "rVV10's_term_within_the_whole_eV": -0.29, "bader_charges_e": {"net_on_the_adsorbate's_atoms": 0.05, "at_its_closest_bonds_before_and_after": {"surface H (which had bonds to 1 O)": [0.62, 0.67], "adsorbate O (which had bonds to 1 C and 1 H)": [-1.11, -1.16], "adsorbate H (which had bonds to 1 O)": [0.55, 0.61], "surface O (which had bonds to 1 H and 1 Si)": [-1.44, -1.44]}}, "dipole_of_the_free_adsorbate_debye": 1.6, "shift_of_the_vacuum_level_on_adsorption_eV": -0.15, "other_relaxed_structures": [{"binding": "No atom of it is within bonding distance of the surface. It donates 1 hydrogen bond and accepts 2 hydrogen bonds.", "energy_from_the_same_zero_eV": -1.09}, {"binding": "No atom of it is within bonding distance of the surface. It accepts 2 hydrogen bonds.", "energy_from_the_same_zero_eV": -1.03}], "structure": {"about": "In Å, from the slab's nearest atom, with z along the outward normal.", "cell_ang": [[12.048, 0.0, 0.0], [-0.184, 12.041, 0.0], [0.0, 0.0, 32.0]], "adsorbate": ["C 2.92 0.08 0.38", "C 2.26 -1.27 0.51", "C 3.12 -2.40 -0.03", "O 1.02 -1.20 -0.24", "H 3.19 0.27 -0.66", "H 2.27 0.88 0.74", "H 3.84 0.10 0.98", "H 2.01 -1.46 1.56", "H 2.59 -3.36 0.03", "H 3.38 -2.21 -1.07", "H 4.04 -2.49 0.54", "H 0.55 -2.05 -0.15"], "nearest_atoms_of_the_slab": ["H 0.00 0.00 0.00", "O -0.55 -3.59 0.00", "H -0.70 -4.08 0.81", "O -0.68 0.73 0.08", "O 2.18 -2.63 -3.51", "O 1.96 0.04 -3.12", "O -1.09 -2.72 -2.33", "O 2.20 2.63 -2.03", "Si -1.53 -3.85 -1.28", "O 3.18 -4.97 -2.46", "O 6.46 -3.82 -0.77", "O 0.39 3.19 -0.31", "Si 1.41 1.58 -2.99", "Si 2.24 -4.27 -3.59", "Si -0.61 2.02 -0.89", "O 7.52 -1.78 0.45", "O 4.98 -5.90 -0.79", "Si 1.54 -1.23 -4.06", "Si 3.78 -6.32 -1.77", "O -0.10 1.59 -2.39", "Si 1.40 3.90 -1.36", "Si 7.61 -2.69 -0.85", "O 2.69 -7.09 -0.85", "H -2.47 0.37 0.14"]}}, "orbital_levels_from_the_vacuum_eV": {"about": "A thin slab's edges differ from a thick crystal's, and may be those of either face. An empty level within 1.2 eV of the vacuum is left out.", "r²SCAN+rVV10": {"clean_slab_over_the_whole_zone": {"highest_filled": -8.15, "lowest_empty": -1.94}, "free_adsorbate": {"highest_filled": -6.49}, "with_the_adsorbate_on_the_mesh": {"highest_filled": -7.32, "lowest_empty": -1.77, "shares_of_those_on_the_adsorbate": [0.93, 0.04]}}, "HSE06": {"clean_slab_over_the_whole_zone": {"highest_filled": -9.09, "lowest_empty": -1.75}, "free_adsorbate": {"highest_filled": -7.42}, "with_the_adsorbate_on_the_mesh": {"highest_filled": -8.16, "lowest_empty": -1.56, "shares_of_those_on_the_adsorbate": [0.93, 0.05]}}}, "runs_below": "They are those on the slab with its adsorbate, and any that ran out of memory. The references' had like inputs, and are left out with their warnings. The first steps were stopped after six on purpose, which the DFT code can call a failure.", "run_times": ["relaxations with a learned potential, and not DFT (113 atoms): 36 s on one shared H100.", "search for poses with the learned potential PET-MAD-S 1.6.0 and D3 (113 atoms): 1,845 s on 16 vCPUs (AMD EPYC).", "r²SCAN+rVV10 first steps from several poses in the DFT code, 3 runs (113 atoms): 103 to 221 s each on 8 vCPUs (AMD EPYC).", "r²SCAN+rVV10 relaxation, 4 runs (113 atoms): 26 to 135 s each on 8 vCPUs (AMD EPYC, Intel Xeon).", "r²SCAN+rVV10 single point, 3 runs (113 atoms): 80 to 120 s each on 8 vCPUs (AMD EPYC).", "rev-vdW-DF2 and RPBE single points (113 atoms): 41 s on 8 vCPUs (AMD EPYC).", "HSE06 single point (113 atoms): 11 s on one H200.", "ωB97M-V single point (113 atoms): 18 s on one H200."]}